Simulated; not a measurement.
{"formula": "Ti3AlC2", "space_group": "P6_3/mmc", "property": "the optical frequencies, with the atoms that move in each", "method": {"name": "lattice dynamics at Γ, starting from the crystal as relaxed in LAK", "program": "VASP 6.6.1", "run_in": "LAK", "as_run": ["VASP calculated the vibrations at Γ from displacements in LAK, for the relaxed crystal."], "in_general": "The harmonic frequencies at the zone centre of the primitive cell are calculated in the ground state's own method and magnetic order, for a metal or an insulator. They leave out the longitudinal shift, anharmonicity and the rest of the zone, so they can't show that a crystal is stable. Against 15 or more crystals' measurements, r²SCAN's and HSE06's highest frequency was typically 2 or 3% off, more if soft. Our DFT code gives the force constants, or VASP the forces on displaced atoms, from which our own scripts take them. The scripts impose the crystal's symmetry and the acoustic sum rule, and find the modes."}, "notes": ["VASP calculated the vibrations at Γ from displacements in LAK, for the relaxed crystal."], "values": {"lowest_optical_vibration_at_Γ_in_cm⁻¹": 79, "highest_vibration_at_Γ_without_the_longitudinal_shift_in_cm⁻¹": 672}, "structure": {"cell": {"a": 3.084, "c": 18.735}, "sites": [["Ti", "2a", 0, 0, 0], ["Ti", "4f", "1/3", "2/3", 0.1273], ["Al", "2b", 0, 0, 0.25], ["C", "4f", "1/3", "2/3", 0.5693]], "relaxed_in": "LAK", "starting_structure": "a calculated one from the Materials Project"}, "notes_on_the_results": {"notes": ["Optical vibrations at Γ in cm⁻¹, each with the element that has the largest share of its kinetic energy: 79 (×2, 86% Ti), 123 (87% Ti), 129 (×2, 61% Al), 173 (×2, 84% Al), 186 (×2, 92% Ti), 204 (51% Ti), 206 (×2, 56% Ti), 275 (94% Ti), 280 (×2, 100% Ti), 281 (×2, 98% Ti), 295 (74% Al), 353 (55% Al), 397 (96% Ti), 415 (83% Ti), 545 (83% C), 556 (83% C), 627 (×2, 92% C), 628 (×2, 92% C), 628 (×2, 85% C), 629 (×2, 86% C), 669 (94% C), 672 (94% C).", "Each element's frequency in cm⁻¹, if one of its atoms moved in every primitive cell, all in step, with the other atoms held, as a root mean square over sites and directions: Ti 283, Al 216 and C 590. That leaves out the forces between an atom and its own copies, the nearest 3.1 Å away, so an atom that moved alone could be far faster. The root mean square of all the frequencies at Γ, with the three acoustic ones as zero, is 405 cm⁻¹."]}, "run_times": {"this_calculation": ["VASP, LAK forces in one displaced cell for Γ phonons, 10 runs (12 atoms, 768 k-points): 7.8 to 23 min each on 16 vCPUs, summing to 2.1 h."]}}